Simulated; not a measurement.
{"formula": "SrNi2P2", "space_group": "I4/mmm", "property": "dilute substitutional solute", "of": {"solute": "Hf"}, "method": {"name": "r²SCAN supercell, relaxed in a fixed cell and corrected for its strain", "program": "dft", "known_error": "In pure non-magnetic metals, plain r²SCAN missed 22 measured heats of solution by 0.13 eV on average and up to 0.5, 32 changes of volume by 0.6 Å³ and up to 3.8, with transition metals' the worst, and 18 bindings with a vacancy by 0.07 eV and up to 0.2, and all three heats at saturation were 0.3 to 0.7 eV too high; no compound was checked."}, "notes": ["One atom of Hf took the place of one of Ni or Sr or P in a supercell of 60 atoms that repeats every 11.0 Å, and the atoms were relaxed in the fixed cell. Each of three unlike sites was calculated."], "structure": {"cell": {"a": 3.888, "c": 11.101}, "sites": [["Sr", "2a", 0, 0, 0], ["Ni", "4d", 0, 0.5, 0.25], ["P", "4e", 0, 0, 0.3485]], "relaxed_in": "r²SCAN", "starting_structure": "a calculated one from the Materials Cloud three-dimensional crystals database, as copied in the data set Massive Atomic Diversity"}, "values": {"replaces": "Ni", "heat_of_solution_from_its_element_eV": -1.04, "chemical_potential_of_the_replaced_atom_for_that_heat_from_its_element_eV": -0.71, "heat_of_solution_at_saturation_eV": 1.57, "change_of_volume_Å3_per_solute_atom": 11.2}, "ground_state": {"method": "r²SCAN", "program": "dft", "energy_above_hull_meV_per_atom": 0, "magnetic_order": "none"}, "notes_on_the_results": {"notes": ["Its heat of solution on Ni is −1.04 eV, counted from hcp Hf (space group P6_3/mmc), so dissolving it gives off heat. That is for the growth of the host that favours the solute most, with a chemical potential, counted from the element at 0 K, of −0.71 eV for Ni, in equilibrium with solid Sr₃P₄ from the Materials Project and solid SrNi₉P₅ from the Materials Project. The heat would be −0.57 eV on Sr and 1.70 eV on P, in the growth that favours each. So those differences needn't be site preferences. The Hf prefers the site of Ni to that of Sr by 0.47 eV where the host is grown poorest in Ni or Sr, and the site of Ni to that of Sr by 0.62 eV where it is poorest in P. At saturation the heat on Ni is 1.57 eV, with chemical potentials, counted from the elements at 0 K, of −2.55 eV for Hf and −0.65 eV for Ni, in equilibrium with solid SrNi₅P₃ from the Materials Project, solid SrHfP₂ from Alexandria and solid SrP from the Materials Project. That heat depends on how stable solid SrHfP₂ really is, for which only a predicted structure was used. The higher the heat at saturation, the less dissolves.", "With the Hf on Ni, relaxing moves the nearest atoms: 4 P by 0.23 Å outwards. The Hf stays on the site, and as nearest neighbours has 4 P at 2.46 Å and 4 Ni at 2.78 Å. By the cell's stress and the host's bulk modulus, each atom of Hf would swell the crystal by 11.2 Å³, or 67% of a mean atom's volume. For the fixed cell's strain, 0.03 eV has been taken off its energy there. For a large misfit, larger cells changed the heats by up to 0.2 eV in our three tests, and may change them by more. This state has no moments, and no run started with one on the solute.", "On Sr the Hf would change the volume by −29.7 Å³, and has 8 P at 2.94 to 3.07 Å and 8 Ni at 3.05 Å. On P it would change the volume by +10.2 Å³, and has 4 Ni at 2.49 Å and 1 P at 2.76 Å.", "No site between the atoms was calculated. Each cell was relaxed again after the Hf had been pushed 0.3 Å off its place, so that no symmetry could hold it. That gained no more than 0.02 eV. A lower form may still have been missed. Zero-point motion and the entropy of vibrations are left out."]}, "run_times": {"this_property": ["Choice of a supercell: 3 s on 16 vCPUs (AMD EPYC).", "r²SCAN single point, 3 runs (5 atoms, 1,728 k-points): 13 to 14 s each on 4 vCPUs (AMD EPYC), summing to 41 s.", "r²SCAN single point, 6 runs (60 atoms): from 31 s (16 k-points, spin-polarised) to 2.4 min (144 k-points) on 16 vCPUs (AMD EPYC), summing to 7.7 min.", "r²SCAN relaxation in a fixed cell, 9 runs (60 atoms, 16 k-points): from 24 s (5 steps) to 90 s (6 steps) on 16 vCPUs (AMD EPYC), summing to 7.9 min.", "Together these used 4.2 vCPU-hours.", "Its runs, timed or not, include those on the perfect crystal, but not any shared ones behind its elements' energies and its competing phases."]}}